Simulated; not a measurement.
{"formula": "Ru3ZnAl4", "space_group": "P4/mmm", "property": "orbital make-up of the electronic states", "method": {"name": "r²SCAN, with Löwdin's projections of the states", "program": "our DFT code", "known_error": "In our tests on 61 crystals, our DFT code and VASP agreed within 0.05 eV on a centre and 1 point on a share nine times in ten, but another choice of orbitals often changes a share by 10 to 60% of itself, and typically moves a centre by 0.1 eV, or by 0.3 for an early metal's d and 0.7 for a metal's p."}, "notes": ["Our DFT code projects the states on free atoms' orbitals, made orthogonal by Löwdin's method, and our own script averages over energy, so counts and shares are approximate.", "A shell's centre is the mean energy of the middle 80% of its filled states, over all its element's atoms, and its marks are the means around their 10% and 90% points. Its count includes its share of the bonds, so a formally empty shell has one too.", "In our tests against measurement (in arXiv:1505.05245 and arXiv:2007.11150), r²SCAN put the d states of Zn and Cd 1.6 to 3.2 eV too high.", "Energies are from the Fermi level, and states are counted down to −12 eV, or −17 for Zn 3d and Al 3p. A shell may have gaps between its marks, so its centre is a mean and needn't be a level. Weight in a distant band can pull a mark far out, and the centre too.", "Densities of states are of both spins, and are converged to about 5%, except beside narrow peaks and in dips. Those at the Fermi level are averaged over about 0.1 eV, so beside a steep edge they take in its tail.", "The rest of the states lies in shells that aren't named, such as most elements' outer s, or in no orbital, as between the atoms. Most metals' empty p shells aren't projected on, so their neighbours' counts and shares take in part of that weight."], "structure": {"cell": {"a": 4.234, "c": 6.028}, "sites": [["Ru", "1a", 0, 0, 0], ["Ru", "1b", 0, 0, 0.5], ["Ru", "1c", 0.5, 0.5, 0], ["Zn", "1d", 0.5, 0.5, 0.5], ["Al", "4i", 0, 0.5, 0.2334]], "relaxed_in": "r²SCAN", "starting_structure": "a calculated one from the Alexandria database"}, "values": {"filled_shells": {"Ru 4d": {"electrons_per_atom": 7.7, "centre_eV": -2.34, "lower_mark_eV": -5.1, "upper_mark_eV": -0.8}, "Zn 3d": {"electrons_per_atom": 9.9, "centre_eV": -8.17, "lower_mark_eV": -8.4, "upper_mark_eV": -7.7}, "Al 3p": {"electrons_per_atom": 2.1, "centre_eV": -4.18, "lower_mark_eV": -8.0, "upper_mark_eV": -1.2}}, "states_at_the_fermi_level_per_eV_per_atom": 0.28, "mean_states_per_eV_per_atom_in_ranges_from_the_fermi_level": {"−1.5 to 0 eV": 0.82, "−0.3 to 0 eV": 0.33, "0 to 0.3 eV": 0.25, "0 to 1.5 eV": 0.26}, "shares_at_the_fermi_level_percent": {"Ru 4d": 57, "Al 3p": 27, "Zn 3d": 1, "the rest": 15}, "states_at_the_fermi_level_per_eV_per_atom_of_its_element": {"Ru 4d": 0.43, "Zn 3d": 0.013, "Al 3p": 0.15}}, "ground_state": {"method": "r²SCAN", "program": "our DFT code", "energy_above_hull_meV_per_atom": 54, "magnetic_order": "none"}, "notes_on_the_results": {"notes": ["Within 1.5 eV of the Fermi level the density of states, per eV and atom and averaged over about 0.1 eV, is highest (1.31) at −1.10 eV. It stays above half of that from −1.98 to −0.63 eV, which reaches beyond those 1.5 eV. Within 1.5 eV of the Fermi level it is lowest (0.22) at +0.55 eV."]}, "run_times": {"this_property": ["Our DFT code, r²SCAN single point with density of states (8 atoms, 486 k-points, 2,816-point k-mesh for the density of states): 10 s on 16 vCPUs (AMD EPYC)."]}}